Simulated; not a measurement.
{"formula": "Ba6SnN2", "space_group": "C2/c", "property": "magnetic ground state among collinear orders", "method": {"name": "r²SCAN+rVV10", "program": "dft", "known_error": "On metals with no moment on V to Ni or in an f shell in our tests, it told rightly whether a magnet has a net moment or is an antiferromagnet in 4 of 7, gave moments to 7 of 18 that have no magnetic order, and made weak magnets' moments several times too large. Its competing phases and elements may have used any of our builds. Put on one zero, their energies agreed within 0.13 meV per atom in nine of ten, but about one magnetic run in fifty ended in another state."}, "notes": ["The values leave out spin–orbit coupling."], "caution": "Some of these results are doubtful; see the notes after them.", "values": {"magnetic_order": "none", "kind_of_order_is_decided_in_this_method": true, "net_moment_μB_per_formula_unit": 0.0, "list_of_orders": [{"order": "parallel spins with another filling of the orbitals", "energy_meV_per_magnetic_atom": -16.0}, {"order": "parallel spins", "energy_meV_per_magnetic_atom": 0}, {"order": "no moments", "energy_meV_per_magnetic_atom": 13.5}]}, "structure": {"cell": {"a": 14.738, "b": 13.518, "c": 6.957, "beta": 106.99}, "sites": [["Ba", "8f", 0.1134, 0.1022, 0.0753], ["Ba", "8f", 0.1276, 0.4276, 0.763], ["Ba", "8f", 0.2297, 0.1394, 0.6483], ["Sn", "4e", 0, 0.3238, 0.25], ["N", "8f", 0.2352, 0.0093, 0.3808]], "relaxed_in": "r²SCAN+rVV10", "starting_structure": "a calculated one from the Alexandria database"}, "ground_state": {"method": "r²SCAN+rVV10", "program": "dft", "energy_above_hull_meV_per_atom": 72}, "notes_on_the_results": {"notes": ["By their coarse meshes of k-points, the list's energies can be several meV off.", "No moments are counted, by the atomic spheres and the net moment, but the run that gives the ground state's energy is spin-polarised, which the real crystal may not be. Its spin density's absolute value adds up to 0.16 μB per atom. Other results here may be for a state without spin.", "This is the lowest state found from seven collinear starts. The list's distances and energies, per magnetic atom, are from rougher runs with fewer k-points, on the structure relaxed from parallel spins. With the two compared states relaxed and with the full k-points, this state lies 21 meV per magnetic atom below the state that is the list's zero. The atoms that count as magnetic here are half of the Ba, all of the Sn and half of the N."]}}